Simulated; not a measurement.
{"formula": "Sr3In2Sn3", "space_group": "Cmcm", "property": "band gap", "method": {"name": "HSE06, without phonons or spin–orbit coupling, but for the values that name the coupling", "program": "dft", "known_error": "In our tests HSE06 closed several narrow gaps, of up to 0.3 eV, and an optical one of 0.75 eV. A zero can also be false where the real crystal has a lower symmetry."}, "values": {"band_gap_eV": 0.0, "band_gap_with_spin_orbit_eV": 0.0}, "structure": {"cell": {"a": 4.883, "b": 12.62, "c": 16.504}, "sites": [["Sr", "4c", 0, 0.1621, 0.25], ["Sr", "8f", 0, 0.4343, 0.1104], ["In", "8f", 0, 0.2599, 0.5985], ["Sn", "4c", 0, 0.8727, 0.25], ["Sn", "8f", 0, 0.1213, 0.0487]], "relaxed_in": "r²SCAN", "starting_structure": "a calculated one from the Alexandria database"}, "ground_state": {"method": "r²SCAN", "program": "dft", "energy_above_hull_meV_per_atom": 56, "band_gap_eV": 0.0, "band_gap_with_spin_orbit_eV": 0.0, "magnetic_order": "none"}, "notes_on_the_results": {"notes": ["The valence and conduction bands overlap, by at least 0.28 eV.", "When HSE06 is made self-consistent with spin–orbit coupling, any gap is still under 0.05 eV."]}, "run_times": {"this_property": ["HSE06 single point with band energies (16 atoms, 24 k-points, bands at 13 k-points): 47 s on 32 vCPUs (Intel Xeon).", "HSE06+SOC single point with band energies (16 atoms, 24 k-points, bands at 2 k-points): 8.3 min on 16 vCPUs (Intel Xeon).", "Together these used 2.6 vCPU-hours."]}}